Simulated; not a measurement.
{"formula": "Tl3Sc3US8", "space_group": "R-3m", "property": "refractive index and optical absorption", "method": {"name": "r²SCAN+rVV10 by independent particles, moved to HSE06's gap, without excitons, local fields, phonons or spin–orbit coupling", "program": "dft", "known_error": "We have no test on magnets, and in our tests on 54 other crystals with direct gaps over 1.2 eV, it missed the refractive index measured below the gap by 3% on average."}, "notes": ["Spin–orbit coupling, which is left out, splits a partly filled f shell, and may change the gap and this spectrum markedly.", "The onsets share the error of HSE06's gap. We have no test on such magnets, and in our tests on four magnetic dioxides of actinides HSE06 missed the measured gap by 0.3 eV on average.", "The remaining notes are on the crystal's structure and ground state.", "A partly filled 5f shell has several states in r²SCAN, and a calculation can end in one that is up to 0.1 eV per atom above the lowest, with another gap and another ranking of the magnetic orders.", "The ground state's moments on uranium are the spins alone, without the orbital moments that spin–orbit coupling brings. The real moments on uranium, and their order, may be quite different, or they may vanish.", "r²SCAN puts the filled 5f levels of uranium too high and the empty ones too low, so the real gap may be much wider than r²SCAN's.", "With spin–orbit coupling a gap in r²SCAN+rVV10 is usually too narrow, so it needn't be nearer the real one than the gap without.", "r²SCAN+rVV10 can choose the wrong magnetic order, or give one to a crystal that really has none."], "caution": "Some of these results are doubtful; see the notes after them.", "values": {"refractive_index_at_long_wavelengths": 2.53, "electronic_permittivity": 6.4, "refractive_index_at_589_nm": 2.84, "refractive_index_at_589_nm_by_polarisation": {"across c": 2.9, "along c": 2.73}, "birefringence_at_long_wavelengths": 0.028, "birefringence_at_589_nm": 0.32, "abbe_number": null, "onset_of_direct_absorption_at_1_per_μm_eV": 2.11, "onset_above_band_gap_eV": 0.53, "onset_of_direct_absorption_at_10_per_μm_eV": 3.9, "direct_absorption_at_589_nm_per_μm": 0.83, "efficiency_of_an_ideal_solar_cell_0.5_μm_thick_by_direct_absorption_percent": 12.1}, "structure": {"cell": {"a": 7.622, "c": 22.328}, "sites": [["Tl", "9d", 0.5, 0, 0.5], ["Sc", "9e", 0.5, 0, 0], ["U", "3a", 0, 0, 0], ["S", "6c", 0, 0, 0.2705], ["S", "18h", 0.1609, 0.8391, 0.6022]], "relaxed_in": "r²SCAN+rVV10", "starting_structure": "a calculated one from the Alexandria database"}, "ground_state": {"method": "r²SCAN+rVV10", "program": "dft", "energy_above_hull_meV_per_atom": 28, "magnetic_order": "antiferromagnetic"}, "notes_on_the_results": {"notes": ["Every transition is moved up by 1.25 eV, which makes the least direct gap 2.10 eV, as in HSE06. The band gap in HSE06 is 1.58 eV, and without phonons nothing is absorbed between the two.", "The transition across r²SCAN+rVV10's least direct gap is forbidden or nearly so: its Kane energy 2|p|²/m is under 0.01 eV. The first transition at that point whose mean Kane energy is 1 eV or more lies 2.60 eV higher.", "Some polarisation reaches 1 per μm at 2.10 eV, and at 2.48 eV all of them do, a spread of 0.38 eV. By axis, it is first reached at 2.11 eV across c and 2.12 eV along c. In between, the strongest absorption falls back to 0.26 per μm, at 2.30 eV.", "Up to 9 eV, the mean ε₂, smoothed by 0.1 eV, has peaks of 0.48 at 2.2 eV, 1.2 at 2.6 eV and 11 at 6.2 eV.", "Light of 589 nm lies above the direct gap, so the index there is the real part of a complex one, which we haven't tested and which can change fast with the wavelength. The mean index rises by 0.1845 from 656 to 486 nm, for an Abbe number of 10.0, which doesn't count, since the crystal absorbs at or near those wavelengths.", "Sunlight (AM1.5G) offers 26.1 mA/cm² above the band gap of 1.58 eV, of which a film 500 nm thick on a mirror, with no reflection at its front, absorbs 10.5 by direct transitions. With only the radiative loss of a perfect absorber with that gap, a film's efficiency would be 12.1%. With so indirect a gap a real film also absorbs with a phonon's help, as silicon does, and could be far more efficient. That is as uncertain as the absorption near the edge.", "The shift exceeds the gap that it corrects, so the strength of the absorption near the edge is uncertain. Where that absorption is strong, the index is uncertain too, even at long wavelengths. In a magnet one shift for all transitions is crude, and those within an ion's own shell, which colour many such crystals, are missing. Its magnetic order, with its orbitals, has less symmetry than the given structure, and so adds to any difference between polarisations. Domains, or warmth, would average that part out. With Tl and uranium, spin–orbit coupling could lower the edge by anything from almost nothing to about 1.2 eV, and no value from this spectrum is corrected for that. If p, d or f levels of Tl and uranium form a band edge, spin–orbit coupling mixes them, which can brighten a weak or forbidden transition, though not one that parity forbids, and can shrink the spread between polarisations. r²SCAN+rVV10 misplaces the f levels of uranium, so the transitions from or to them are unreliable.", "The order of its spins splits polarisations that the given structure makes alike, so the spread of the onsets is unsure, and the birefringence may owe something to that order.", "The remaining notes are on the crystal's structure and ground state.", "A distortion to a lower symmetry strains the crystal by up to 0.3%, which is averaged out in the structure that is given.", "The ground state's band edges weren't searched for again with spin–orbit coupling, so its gap with that may be too wide."]}, "run_times": {"this_property": ["HSE06 single point with band energies, 2 runs (30 atoms, 12 k-points, bands at 6 k-points, spin-polarised): 50 to 74 min each on 32 vCPUs (Intel Xeon).", "PBEsol+U single point, 2 runs (30 atoms, 4 k-points, spin-polarised): 37 s to 12 min each on 4 vCPUs (Intel Xeon).", "PBEsol+U search for the lowest filling of the orbitals (30 atoms, 4 k-points, spin-polarised, light settings): 9.6 min on 4 vCPUs (Intel Xeon).", "r²SCAN+rVV10 single point with independent-particle optics, with its SCF unconverged, 4 runs (30 atoms, 75 k-points, spin-polarised): from 5.2 min to 26 min (both of those: 190 empty bands) on 16 vCPUs, summing to 64 min.", "r²SCAN+rVV10 single point with independent-particle optics, 2 runs (30 atoms, 75 k-points, spin-polarised): 20 min (1 k-point for the optics, 99 empty bands) and 1.8 h (190 empty bands, k·p interpolation between the k-points) on 32 vCPUs (Intel Xeon).", "Together these used 153 vCPU-hours."]}}